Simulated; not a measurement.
{"formula": "AlF3", "space_group": "R-3c", "property": "point defect", "of": {"defect": "F vacancy"}, "method": {"name": "DD-RSH-CAM supercell at one k-point, with the atoms relaxed from where r²SCAN left them after a search in PBEsol, and corrected for its size, with r²SCAN's changes of energy in a larger supercell of 152 atoms", "program": "VASP 6.6.1, with our DFT code for the band gap and the permittivities, and pydefect 0.10.1 for the correction", "known_error": "Seven anion vacancies' levels were 0.2 eV from measured ones on average; those tests had no larger supercell and no relaxation in the hybrid."}, "notes": ["Charges from +1 to −1 were calculated, in a supercell of 64 atoms whose images lie 9.8 Å apart. There, at one mean-value k-point, away from Γ, VASP relaxed seven defect structures with PBEsol, and then, with r²SCAN, the best at each charge that the defect held. A relaxation stops, often at its first step in the second functional, once it is predicted to gain under 4 meV more in the first or 8 meV in the second, and that gain is counted. One that runs out of steps may have up to 50 meV left. The size correction (after Kumagai and Oba) uses a static permittivity of 4.7 to 4.9 by axis.", "In our tests on seven alkali halides, DD-RSH-CAM's gap was within 0.45 eV of the measured one in five, and 0.8 and 1.3 eV too wide in the two fluorides. So this gap may be too wide, and levels may lie nearer one edge or both than is given.", "The remaining notes are on the crystal's structure and ground state.", "The gap of a halide in r²SCAN is typically 25 to 35% too narrow, by our tests."], "values": {"host_band_gap_eV": 15.63, "stable_charges": [1, 0, -1], "transition_levels": [{"charges": "+1/0", "above_valence_band_eV": 10.91, "below_conduction_band_eV": 4.73}, {"charges": "0/-1", "above_valence_band_eV": 11.32, "below_conduction_band_eV": 4.31}], "capture_of_a_carrier": {"charge_before": 0, "captures": "hole", "zero_phonon_line_eV": 10.91, "relaxation_energy_eV": 2.88, "mean_phonon_energy_meV": 65, "huang_rhys_factor": 44.2, "classical_barrier_to_nonradiative_capture_eV": 5.58, "emission_peak_if_radiative_eV": 8.02, "emission_width_at_300_K_eV": 1.11}}, "structure": {"cell": {"a": 4.884, "c": 12.482}, "sites": [["Al", "6b", 0, 0, 0], ["F", "18e", 0.4136, 0, 0.25]], "relaxed_in": "r²SCAN", "starting_structure": "a measured one from the Crystallography Open Database"}, "ground_state": {"method": "r²SCAN", "program": "our DFT code", "energy_above_hull_meV_per_atom": 0, "magnetic_order": "none"}, "notes_on_the_results": {"notes": ["VASP then relaxed the perfect cell and three of the defect's structures in DD-RSH-CAM, on the same lattice. The perfect cell's atoms moved by up to 0.13 Å, which gained 0.80 eV, and the defect's structures were given the same moves beforehand. The valence-band top is the perfect cell's highest level, moved by r²SCAN's step from its k-point to the true top. The gap of 15.63 eV is DD-RSH-CAM's by our DFT code on r²SCAN's structure, plus the 0.14 eV by which relaxing widened it at the cell's k-point. DD-RSH-CAM's share of exact exchange falls from 100% at short range to 52% at long range, which is the inverse of the crystal's electronic permittivity, and is half way between at 0.3 Å.", "With r²SCAN, VASP also relaxed the states that are stable or nearly so in a larger supercell, of 152 atoms whose images lie 12.5 Å apart, and corrected them likewise. That changed their energies by −0.10 eV at +1, −0.02 eV at 0 and 0.00 eV at −1. DD-RSH-CAM wasn't run in that cell, and its energies at those charges are given the same changes.", "As the Fermi level rises through the gap, the defect's charge goes from +1 to 0, then −1. (+1/0) lies 10.91 eV above the valence-band top and 4.73 eV below the conduction-band bottom. (0/−1) lies 11.32 eV above the valence-band top and 4.31 eV below the conduction-band bottom.", "Counting from the valence-band top, the study from r²SCAN's energies, in HSE06's gap of 10.5 eV, has (+1/0) at 7.35 eV; (0/−1) at 8.01 eV. That puts (+1/0) 3.17 eV and (0/−1) 2.50 eV below HSE06's conduction-band bottom.", "At a charge of +1, its 2 nearest Al (at first 1.78 Å away) move about 0.25 Å outwards. At a charge of 0, with one unpaired electron and 61% of the atoms' spin on two Al, its 2 nearest Al (at first 1.78 Å away) move about 0.05 Å inwards. At a charge of −1, its 2 nearest Al (at first 1.78 Å away) move about 0.4 Å inwards.", "The defect's own relaxation in DD-RSH-CAM gained 0.04 eV at +1, 0.01 eV at 0 and 0.04 eV at −1.", "At a charge of 0 the defect can capture a hole from the valence-band top, which frees 10.91 eV. The atoms then move, by 3.6 amu^½ Å in mass-weighted distance, and give 2.88 eV to phonons, so the emission peaks at 8.02 eV. Of that relaxation, 0.77 eV is the correction for the cell's size, mostly for the ions' polarisation beyond it. The motion and its forces are only those within the cell. By the forces that set off that motion, the phonons' mean energy is 65 meV, and so the Huang–Rhys factor is 44. That makes the band 1.02 eV wide at half its height in the cold, and 1.11 eV at 300 K. The two states' parabolas cross 5.6 eV up, which is the classical barrier to capture without light. Any error in DD-RSH-CAM's gap passes into these energies. Stiff modes rule the phonons' mean energy, so the Huang–Rhys factor is a lower bound. This hybrid's light wasn't checked against measurement."]}, "run_times": {"this_property": ["Our DFT code, r²SCAN DFPT permittivity and Born charges with their ground state (8 atoms, 5×5×5 k-mesh, 5×5×5 k-mesh for the density and further k-points of its own for the field's response): 6 s on 4 vCPUs (AMD EPYC).", "Our DFT code, RPA@r²SCAN dielectric matrix at one q-point with its ground state (8 atoms, 9 k-points, 772 empty bands, 150 eV screening cutoff): 7 s on 4 vCPUs (AMD EPYC).", "Our DFT code, DD-RSH-CAM single point (8 atoms, 4×4×4 k-mesh): 6 s on 16 vCPUs (AMD EPYC).", "Our DFT code, DD-RSH-CAM's screened stand-in single point with band energies (8 atoms, 4×4×4 k-mesh, bands at 1 k-point): 11 s on 16 vCPUs (AMD EPYC).", "Our DFT code, r²SCAN single point (8 atoms, 5×5×5 k-mesh): 4 s on 4 vCPUs (AMD EPYC).", "Our DFT code, HSE06 single point with band energies (8 atoms, 4×4×4 k-mesh, bands at 1 k-point): 8 s on 16 vCPUs (AMD EPYC).", "Our DFT code, r²SCAN single point with band energies (8 atoms, 6×6×6 k-mesh, bands at 4 k-points): 4 s on 4 vCPUs (AMD EPYC).", "Our DFT code, r²SCAN DFPT Γ-point phonons, permittivity and Born charges with their ground state (8 atoms, 5×5×5 k-mesh, 5×5×5 k-mesh for the density and further k-points of its own for the field's response): 8 s on 16 vCPUs (AMD EPYC).", "pydefect, finite-size charge corrections, 12 runs: 2 to 3 s each on 4 vCPUs, summing to 25 s.", "Its runs, timed or not, include those on the perfect crystal, and the semilocal search for the defect's structures."]}}